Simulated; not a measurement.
{"formula": "Ca2ZrF8", "space_group": "I-42m", "property": "electric field gradients and quadrupole couplings", "method": {"name": "r²SCAN", "program": "dft", "known_error": "In our tests on 74 crystals, 83 quadrupole couplings of various elements lay typically 10% from the measured ones, and within 25% four times in five, though small ones can be far off."}, "notes": ["The gradients are for atoms at rest. Vzz is the tensor's principal value of largest size. A coupling is the size of eQVzz/h, for the isotope's tabulated quadrupole moment Q (Stone, IAEA, INDC(NDS)-0833, 2021). A site's number counts its element's sites in the structure's order.", "The remaining notes are on the crystal's structure and ground state.", "The gap of a halide in r²SCAN is typically 25 to 35% too narrow, by our tests."], "values": {"sites": {"Ca": {"Vzz_1e21_V_per_m2": 2.24, "asymmetry": 0.29, "Vzz_axis": "at right angles to c (towards a neighbouring F)", "isotope": "43Ca", "quadrupole_coupling_size_MHz": 2.21, "highest_NQR_line_MHz": 0.469}, "Zr": {"Vzz_1e21_V_per_m2": 8.88, "asymmetry": 0.0, "isotope": "91Zr", "quadrupole_coupling_size_MHz": 37.8, "highest_NQR_line_MHz": 11.3}, "F1": {"Vzz_1e21_V_per_m2": 5.38, "asymmetry": 0.49}, "F2": {"Vzz_1e21_V_per_m2": 5.74, "asymmetry": 0.2}}}, "structure": {"cell": {"a": 5.2, "c": 11.217}, "sites": [["Ca", "4e", 0, 0, 0.3274], ["Zr", "2a", 0, 0, 0], ["F", "8i", 0.1792, 0.1792, 0.1633], ["F", "8i", 0.2393, 0.2393, 0.4442]], "relaxed_in": "r²SCAN", "starting_structure": "a calculated one, made by putting other elements into a structure from the Materials Project or the Crystallography Open Database and relaxing it with the learned potential PET-OMat"}, "ground_state": {"method": "r²SCAN", "program": "dft", "energy_above_hull_meV_per_atom": 35, "magnetic_order": "none"}, "run_times": {"this_property": ["r²SCAN single point with electric field gradients (11 atoms, 245 k-points): 9 s on 4 vCPUs (AMD EPYC)."]}}